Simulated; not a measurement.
{"material": "amorphous Zn₀.₉Hf₀.₁O₀.₈N₀.₂ on Ge", "family": "amorphous insulators on silicon, germanium and other cubic channels", "design": {"channel": "Ge", "host": "Zn", "guest": "Hf", "share": 0.1, "nitrogen": 0.2}, "what": "band alignment of amorphous Zn₀.₉Hf₀.₁O₀.₈N₀.₂ and Ge(001), as the mean of 10 stacks", "method": "A stack is periodic, with two abrupt interfaces on Ge(001), and has no native oxide, interlayer, hydrogen or fixed charge. The insulator has just enough extra anions to take the electrons of the faces' cut bonds. The insulator was melted and quenched between the faces by the learned potential PET-MAD, with every mass set to 25 u, under restraints that keep the channel whole, its back bonds free of anions, the anions apart and the film unpolarised. Then r²SCAN relaxed it for up to about eight steps at one k-point, with the channel's inner planes held, and lined up the two sides by the potentials at their atoms. The insulator's edges are medians over 6 cells of the glass alone, which PET-MAD quenched and r²SCAN relaxed. They are from PBE0 with 1/ε∞ of exact exchange, in one snapshot of PET-MAD's zero-point and 300 K vibrations. The channel's edges are HSE06's at r²SCAN's lattice, with the valence edge raised as spin–orbit coupling raises r²SCAN's. The code is our DFT code, but for the channel's lattice and spin–orbit shift and the glass's ε∞, which are VASP's. The optical permittivity is from r²SCAN in VASP.", "check_against_measurements": {"summary": "This method failed its check, against internal photoemission from one group on 12 channels and photoemission from seven groups on silicon. Between channels, a change in the insulator's conduction edge over the channel's valence edge was 0.68 eV off (root mean square), where 0.5 was allowed and predicting no change gives 0.70. A change of insulator was 0.69 eV off for electrons, against 0.64, and 0.87 for holes, against 0.92. Without silica, both were about twice as far off as predicting no change. Against internal photoemission, the conduction edges of insulators other than silica lay 0.5 eV too low on silicon, on average, and 0.5 eV too high on germanium. Barriers for holes were 0.7 eV too high on average, and Al₂O₃'s and HfO₂'s on silicon 0.9 to 2.3 eV too high. Nine of the alloy channels weren't compared, SiGe among them. The channel's gap, which the barrier for electrons subtracts, is unchecked, as are the density, the permittivity and the bonds.", "properties": {}}, "caveats": ["The potential feels no long-range field, and it sets where the ions near the interface end up, and so the interface's dipole. Melting eight pairs again in r²SCAN moved their mean barriers by up to 0.7 eV, and the standard errors leave that out.", "A stack has a gap if r²SCAN gives it over 0.3 eV at its one k-point. The others are averaged in, and the mean is unsound if they are the majority.", "By our own rule, a cell is partly crystallised if its cations' strongest Bragg peak is over half a perfect crystal's. Glassy ones have 0.15 to 0.4 of it, and some lie between.", "The hybrid's gaps of these glasses can miss those of real films by about 2 eV either way. Silica's is 9.9 eV against a measured 8.9 (Afanas'ev and Stesmans, 2000)."], "percent_of_stacks_with_a_gap": 60.0, "channel_gap_ev": 0.618, "values": {"electron_barrier_ev": 0.204, "hole_barrier_ev": 1.706, "insulator_gap_ev": 2.528, "density_g_cm3": 5.757, "optical_permittivity": 4.603}, "standard_errors_of_sampling": {"electron_barrier_ev": 0.15, "hole_barrier_ev": 0.16, "insulator_gap_ev": 0.128, "density_g_cm3": 0.059, "optical_permittivity": 0.092}, "standard_deviation_between_stacks_ev": 0.437, "with_the_glass_edges_from": {"r2scan": {"electron_barrier_ev": -0.247, "hole_barrier_ev": 0.897}, "hse06": {"electron_barrier_ev": 0.055, "hole_barrier_ev": 1.571}, "dielectric_dependent_pbe0_at_rest": {"electron_barrier_ev": 0.294, "hole_barrier_ev": 1.769}}, "partly_crystallised_but_counted_with_the_rest": {"stacks": "0 of 10", "cells_of_the_glass": "0 of 6"}, "definitions": "The barrier for holes is the channel's valence edge less the insulator's, and that for electrons is the insulator's conduction edge less the channel's. By our own rule, the glass's valence edge passes over one filled level for every 20 anions, which in oxides usually puts it 0.2 to 0.7 eV under the highest, and with nitrogen can put it further. Its conduction edge passes over up to as many empty levels that are spread over fewer than ten atoms.", "run_times": ["r²SCAN and HSE06 on the channel's crystal in our DFT code (8 atoms): 44 s on 16 vCPUs (Intel Xeon).", "melt, quench and vibrations of the glass with PET-MAD, 6 runs (140 atoms): 2,527 to 3,465 s each on 4 vCPUs (AMD EPYC).", "r²SCAN relaxation of the glass in our DFT code, 6 runs (140 atoms): 494 to 1,724 s each on 16 vCPUs (AMD EPYC, Intel Xeon).", "levels of the glass in our DFT code, once with HSE06 and twice with dielectric-dependent PBE0, 6 runs (140 atoms): 813 to 2,065 s each on 16 vCPUs (AMD EPYC, Intel Xeon).", "melt and quench of the insulator on the channel with PET-MAD, 10 runs (273 atoms): 650 to 1,771 s each on 16 vCPUs (AMD EPYC, Intel Xeon).", "r²SCAN relaxation of the stack in our DFT code, 10 runs (273 atoms): 376 to 1,138 s each on 16 vCPUs (Intel Xeon)."]}